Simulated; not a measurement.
{"formula": "TbPO4", "space_group": "I4_1/amd", "property": "the elastic constants, and the bulk, shear and Young's moduli", "method": {"name": "small strains, starting from the crystal as relaxed in r²SCAN", "program": "our DFT code", "run_in": "r²SCAN", "as_run": ["Our DFT code strained the relaxed crystal, in r²SCAN."], "by_quantity": ["bulk modulus: r²SCAN, Hill's mean"], "in_general": "The cell is strained slightly along each independent direction, its atoms are relaxed, and the elastic constants are read from the stresses, in the ground state's own method and magnetic order. The moduli are Hill's means for a dense polycrystal at 0 K. They say how a perfect crystal gives at first, and nothing of when it yields or breaks. Our DFT code, VASP or ABINIT gives the forces and stresses, and our own scripts fit the constants to them. Outside our DFT code they also relax the atoms, and they correct VASP's stress for its cutoff.", "caveats": ["Our PAW files hold the 4f electrons of Tb in the core, as those of a trivalent ion, so its 4f moments and levels are left out unless a method treats that shell by name."]}, "notes": ["Our DFT code strained the relaxed crystal, in r²SCAN."], "caution": "Some of these results are doubtful; see the notes after them.", "values": {"bulk_modulus_in_GPa": 154, "shear_modulus_in_GPa": 65, "Young's_modulus_in_GPa": 170}, "structure": {"origin_choice": 2, "cell": {"a": 6.926, "c": 6.043}, "sites": [["Tb", "4a", 0, 0.75, 0.125], ["P", "4b", 0, 0.25, 0.375], ["O", "16h", 0, 0.0758, 0.2163]], "relaxed_in": "r²SCAN", "starting_structure": "a measured one from the Crystallography Open Database"}, "notes_on_the_results": {"notes": ["Elastic constants in GPa (atoms relaxed under strains of about 1%, x along a and y in the plane of a and b): C₁₁ = 287, C₁₂ = 30.9, C₁₃ = 102, C₃₃ = 381, C₄₄ = 75.0, C₆₆ = 16.6.", "A polycrystal, by Hill's mean: bulk modulus 154 GPa, shear modulus 64.7 GPa, Young's modulus 170 GPa, Poisson's ratio 0.32. The crystal is so anisotropic that the mean is only a rough guide, since Reuss's and Voigt's bounds put the shear modulus between 48.0 and 81.4 GPa."]}, "run_times": {"this_calculation": ["Our DFT code, r²SCAN relaxation in a fixed cell for the elastic constants, 2 runs (12 atoms, 5×5×5 k-mesh, 6 steps): 11 to 12 s each on 16 vCPUs (AMD EPYC).", "Our DFT code, r²SCAN relaxation in a fixed cell for the elastic constants, 2 runs (12 atoms, 5×5×5 k-mesh, 4 steps): 21 to 22 s each on 4 vCPUs (AMD EPYC).", "Together these used 9.0 vCPU-minutes."]}}